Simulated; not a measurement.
{"formula": "PaPu2O8", "space_group": "P1", "property": "relaxed structure and formation energy", "method": {"name": "r²SCAN", "program": "dft", "known_error": "On compounds of Pa to Cm in our tests, with or without rVV10, it missed over 50 measured formation enthalpies by 0.07 to 0.08 eV per atom and 147 volumes by 2.2% on average."}, "notes": ["A learned potential took the relaxation's first steps, and DFT finished it. No distortion of lower symmetry was looked for, except any that an order of spins or orbitals brings, so the crystal may be unstable against one.", "The values with spin–orbit coupling rest on a further run, with no atom moved and the spins started along c. All the others leave it out. With Pa to Cm we haven't tested the coupling's effect on the formation energy against measurement, and it can differ much between functionals and between programs.", "The hull is built from a list of measured and predicted phases of these elements, in the same method. Most of those were relaxed by a learned potential and then loosely by DFT, which in a few left the potential's cell as it was.", "In our tests the cohesive energies of Th to Cm missed by up to 1 eV per atom.", "The density takes Pu's mass number as 244.", "A label such as Pu1 counts that element's sites, in the structure's order.", "Our list of phases has no other structure of this formula, so none was compared.", "Few compounds of Pa have been made, so a missing competing phase is likelier than usual.", "A partly filled 5f shell has several states in r²SCAN, and a calculation can end in one that is up to 0.1 eV per atom above the lowest, with another gap and another ranking of the magnetic orders.", "The moments on plutonium are the spins alone, without the orbital moment, which opposes the spin and is usually as large or larger. The real moments on plutonium, and their order, may be quite different, or they may vanish.", "Protactinium and plutonium have no stable isotopes, so this crystal is radioactive.", "Its two gaps alone don't show whether spin–orbit coupling has inverted the bands.", "With spin–orbit coupling a gap in r²SCAN is usually too narrow, unless the bands are inverted, so it needn't be nearer the real one than the gap without.", "r²SCAN can choose the wrong magnetic order, or give one to a crystal that really has none."], "caution": "Some of these results are doubtful; see the notes after them.", "structure": {"cell": {"a": 4.159, "b": 5.735, "c": 7.957, "alpha": 97.28, "beta": 91.98, "gamma": 109.3}, "sites": [["Pa", "1a", 0, 0, 0], ["Pu", "1a", 0.3839, 0.6996, 0.308], ["Pu", "1a", 0.7651, 0.3903, 0.6249], ["O", "1a", 0.2324, 0.4005, 0.1531], ["O", "1a", 0.2691, 0.4104, 0.5938], ["O", "1a", 0.481, 0.941, 0.0565], ["O", "1a", 0.535, -0.0071, 0.46], ["O", "1a", 0.7351, 0.2341, 0.8158], ["O", "1a", 0.8181, 0.5487, 0.432], ["O", "1a", 0.9115, 0.7497, 0.7866], ["O", "1a", 0.9303, 0.8133, 0.2065]], "relaxed_in": "r²SCAN", "before_relaxation": {"source": "a calculated one from the Alexandria database", "space_group": "P1", "cell": {"a": 4.143, "b": 5.744, "c": 8.172, "alpha": 97.25, "beta": 93.82, "gamma": 108.16}, "sites": [["Pa", "1a", 0, 0, 0], ["Pu", "1a", 0.4103, 0.704, 0.3051], ["Pu", "1a", 0.8066, 0.392, 0.6251], ["O", "1a", 0.2482, 0.397, 0.1596], ["O", "1a", 0.3063, 0.4029, 0.5995], ["O", "1a", 0.495, 0.9563, 0.0638], ["O", "1a", 0.5728, 0.0064, 0.4489], ["O", "1a", 0.7799, 0.2157, 0.8105], ["O", "1a", 0.8611, 0.5735, 0.4393], ["O", "1a", 0.931, 0.733, 0.7994], ["O", "1a", 0.9395, 0.7967, 0.1977]]}}, "values": {"formation_energy_eV_per_atom": -3.071, "energy_above_hull_meV_per_atom": 110, "cohesive_energy_eV_per_atom": 6.31, "band_gap_eV": 0.62, "gap_is_direct": false, "least_direct_gap_eV": 0.63, "density_g_per_cm3": 7.94, "volume_Å3_per_atom": 16.1, "magnetic_order": "ferromagnetic", "kind_of_order_is_decided_in_this_method": false, "net_moment_μB_per_formula_unit": 5.0, "formation_energy_with_spin_orbit_eV_per_atom": -3.138, "band_gap_with_spin_orbit_eV": 0.38, "dimensions_of_bonding": 3, "is_polar": true, "nearest_neighbours_Å": {"Pu–O": 1.85, "Pa–O": 2.02}, "neighbours": {"Pa": "6 O at 2.02 to 2.56 Å [1 more O at 3.38 Å]", "Pu1": "8 O (2 at 1.85 to 1.89, 5 at 2.34 to 2.55 and 1 at 2.94 Å, the nearest two 180° apart) [distorted PuO₈ hexagonal bipyramid]", "Pu2": "6 O at 1.85 to 2.35 Å [PuO₆ octahedron, uneven bonds, angles 81 to 101°]", "O1 and O5": "1 Pu at 1.85 to 1.89 Å and 1 Pa at 2.33 to 2.56 Å", "O2": "3 Pu (1 at 2.09, 1 at 2.11 and 1 at 2.94 Å, the nearest two 164° apart)", "O3": "2 Pa at 2.14 and 2.18 Å (148° apart) and 1 Pu at 2.55 Å", "O4": "2 Pu at 1.85 and 2.35 Å (173° apart)", "O6": "3 Pu (1 at 1.86, 1 at 2.47 and 1 at 2.51 Å)", "O7": "1 Pa at 2.02 Å and 1 Pu at 2.17 Å", "O8": "1 Pa at 2.05 Å and 2 Pu at 2.34 and 2.35 Å"}, "shortest_distances_of_other_pairs_Å": {"Pa–Pu": 3.76, "Pu–Pu": 3.83}, "lowest_mixture_of_other_formulas": [{"formula": "PuO2", "space_group": "Fm-3m", "share_of_atoms": 0.545, "formation_energy_eV_per_atom": -3.581, "structure_is_from": "the Materials Project"}, {"formula": "Pa2O5", "space_group": "R-3m", "share_of_atoms": 0.318, "formation_energy_eV_per_atom": -3.848, "structure_is_from": "our own calculations"}, {"formula": "O2", "space_group": "C2/m", "share_of_atoms": 0.136, "formation_energy_eV_per_atom": -0.028, "structure_is_from": "the Materials Project"}], "energy_above_that_mixture_meV_per_atom": 110}, "notes_on_the_results": {"notes": ["Another state ties with parallel spins, which are shown by convention.", "Through its 6 O, Pa shares edges with 2 Pu, and corners with 2 Pa (Pa–O–Pa 148°) and 3 Pu. Through its 8 O, Pu1 shares edges with 2 Pa and 4 Pu, and corners with 1 Pa and 1 Pu. Through its 6 O, Pu2 shares edges with 2 Pu, and corners with 2 Pa and 3 Pu (Pu–O–Pu 164 to 173°).", "The formation energy is relative to tetragonal Pa, distorted δ-Pu (not its usual form, antiferromagnetic in r²SCAN, unlike the real metal) and O₂ molecules.", "The magnetic order is undecided, since the lowest states are too close to rank with confidence.", "The gap depends on the order: in r²SCAN and on the same k-points, another state, with opposed spins and no net moment, has a gap that is 0.05 eV wider.", "The band gap is indirect, from a point near k = (−0.49, 0.19, 0.48) to the zone-boundary point k = (0.5, −0.5, 0). Both edges of the gap belong to the majority spin. The least direct gap within one spin lies at the zone-boundary point k = (0.5, −0.5, 0.5). r²SCAN puts the filled 5f levels of plutonium too high and the empty ones too low, so the real gap may be much wider than r²SCAN's, as it was by 1.5 to 2 eV in our tests of three dioxides. Here k is in the reciprocal axes of the conventional cell."]}, "run_times": {"relaxation_and_ground_state": ["The learned potential PET-OMat, first guess at the structure, which DFT may not use (11 atoms): 19 s on 4 vCPUs (Intel Xeon).", "r²SCAN single point, 2 runs (11 atoms): 3.5 min (64 k-points, spin-polarised) and 4.8 min (120 k-points, light settings) on 4 vCPUs (Intel Xeon).", "r²SCAN single point, 42 runs (spin-polarised): from 72 s (11 atoms, 120 k-points, light settings) to 12 min (44 atoms, 40 k-points, light settings) on 16 vCPUs (Intel Xeon), summing to 2.2 h.", "r²SCAN single point (44 atoms, 40 k-points, spin-polarised, light settings): 9.6 min on 32 vCPUs (Intel Xeon).", "r²SCAN relaxation, with its SCF unconverged (11 atoms, 120 k-points, spin-polarised): 95 s on 16 vCPUs (Intel Xeon).", "r²SCAN relaxation (11 atoms, 120 k-points, spin-polarised, 18 steps): 26 min on 16 vCPUs (Intel Xeon).", "r²SCAN single point with band energies, 4 runs (11 atoms, spin-polarised): from 80 s (80 k-points, bands at 19 k-points) to 4.0 min (216 k-points, bands at 363 k-points) on 16 vCPUs (Intel Xeon), summing to 9.4 min.", "r²SCAN+SOC single point with band energies, 2 runs (11 atoms, 80 k-points): 5.5 min (bands at 19 k-points) and 21 min (with a search for the band edges over many further k-points) on 16 vCPUs (Intel Xeon).", "Together these used 58 vCPU-hours."]}}